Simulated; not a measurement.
{"formula": "Ca3Ir2Ga3", "space_group": "Pnma", "property": "Bader charges", "method": {"name": "r²SCAN, with Bader's analysis of the density", "program": "our DFT code", "known_error": "In our tests on over 100 crystals, our DFT code's and VASP's mean charges of an element differed by 0.01 e in the median, and by about 0.3 e at most, in perchlorates, where our DFT code's match a calculation with all the electrons."}, "notes": ["Sites are numbered by element in the order of the structure's list, and are given only where an element's atoms differ by 0.05 e or more.", "A Bader charge is not an oxidation state: in a salt it's usually smaller, and in an alloy it also counts how the atoms share the space.", "Our own script averages the atoms' charges, and gives any maximum of the density on a bond between two like atoms of a non-metal or metalloid to those atoms.", "Electrons between the atoms, as in an electride, count as an atom's unless the density has a maximum there.", "The values leave out spin–orbit coupling."], "structure": {"cell": {"a": 8.098, "b": 14.77, "c": 5.813}, "sites": [["Ca", "4c", 0.201, 0.25, 0.1199], ["Ca", "8d", 0.0488, 0.1075, 0.6131], ["Ir", "8d", 0.1081, 0.5975, 0.8955], ["Ga", "4c", 0.3587, 0.25, 0.5716], ["Ga", "8d", 0.1788, 0.0397, 0.1295]], "relaxed_in": "r²SCAN", "starting_structure": "a calculated one from the Materials Project"}, "values": {"mean_charges_e": {"Ca": 1.37, "Ir": -1.78, "Ga": -0.19}, "charges_of_unlike_sites_e": {"Ga1": -0.73, "Ga2": 0.08}, "mean_basin_volumes_Å3": {"Ca": 14.7, "Ir": 30.8, "Ga": 22.7}}, "ground_state": {"method": "r²SCAN", "program": "our DFT code", "energy_above_hull_meV_per_atom": 0, "magnetic_order": "none"}, "run_times": {"this_property": ["Our DFT code, r²SCAN single point with Bader charges (32 atoms, 120 k-points): 62 s on 16 vCPUs (AMD EPYC)."]}}